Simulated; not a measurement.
{"formula": "Ni3Sn", "space_group": "Pmmn", "property": "plasma frequency and Fermi velocity", "method": {"name": "r²SCAN", "program": "The DFT code and BoltzTraP2 26.3.1", "known_error": "In our tests on 28 metals, its plasma frequencies missed the measured ones by 13% in the median and were mostly too high, most of all in the magnets Fe and FeSn, at 1.7 and 2.6 times the measured."}, "notes": ["BoltzTraP2 interpolated the bands from 330 irreducible k-points. The sums over the Fermi surface are at 300 K, without spin–orbit coupling. The plasma frequency is Drude's, unscreened. All electrons are taken to have one mean free path λ, which isn't calculated. Correlations that make electrons heavier are left out.", "The remaining notes are on the crystal's structure and ground state.", "A real form can lie above another if it is made at high pressure or temperature. DFT can also misrank two forms, as r²SCAN puts rutile above anatase, and hcp Co above bcc."], "caution": "The crystal's structure or ground state is in some doubt; see the notes after the results.", "values": {"plasma_frequency_eV": 4.51, "rms_fermi_velocity_1e5_m_per_s": 4.14, "resistivity_times_mean_free_path_1e-16_ohm_m2": 10.4, "lowest_plasma_frequency_eV": 4.07, "highest_plasma_frequency_eV": 4.82, "resistivity_times_mean_free_path_along_best_axis_1e-16_ohm_m2": 8.94, "resistivity_times_mean_free_path_along_worst_axis_1e-16_ohm_m2": 13.3}, "structure": {"origin_choice": 2, "cell": {"a": 4.226, "b": 5.278, "c": 4.495}, "sites": [["Ni", "2a", 0.25, 0.25, 0.1957], ["Ni", "4e", 0.25, 0.5022, 0.6688], ["Sn", "2b", 0.25, 0.75, 0.1705]], "relaxed_in": "r²SCAN", "starting_structure": "a calculated one from the Materials Project"}, "ground_state": {"method": "r²SCAN", "program": "dft", "energy_above_hull_meV_per_atom": 14, "magnetic_order": "none"}, "notes_on_the_results": {"notes": ["The plasma frequency is 4.82 eV along a, 4.60 along c and 4.07 along b, with a root mean square of 4.51.", "The resistivity times λ is 8.94 × 10⁻¹⁶ Ω m² along a, 9.77 along c and 13.3 along b, with a harmonic mean of 10.4.", "The remaining notes are on the crystal's structure and ground state.", "Another structure of this formula, a measured one (COD 9014799) in space group Pm-3m, lies 9 meV per atom below the crystal."]}, "run_times": {"this_property": ["r²SCAN single point with band energies (8 atoms, 480 k-points, bands at 140 k-points): 18 s on 4 vCPUs (AMD EPYC).", "r²SCAN single point with band energies, 2 runs (8 atoms, 480 k-points): 9 s (bands at 330 k-points) and 12 s (bands at 320 k-points) on 16 vCPUs (AMD EPYC).", "BoltzTraP2, band interpolation and Boltzmann transport, 2 runs (8 atoms, 9 bands): 7 s (330 irreducible k-points) and 8 s (140 irreducible k-points) on 4 vCPUs (AMD EPYC).", "Together these used 7.8 vCPU-minutes."]}}